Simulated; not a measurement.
{"material": "amorphous Fe₆₈B₁₆Nb₁₆", "nominal_atomic_percent": {"B": 16.0, "Fe": 68.0, "Nb": 16.0}, "how_its_cells_were_made": "The learned potential PET-OMat-S 1.0 cooled 4 melts of about 100 atoms (starting temperature 2900 to 3400 K) at 80 to 92 K/ps, with its pressure corrected to DFT's, to 45% of their starting temperature, and then to 300 K in a few ps. VASP, in r²SCAN at one k-point, with collinear spin from a ferromagnetic start, then relaxed each glass's atoms and volume at 0 K. So fast a quench leaves more disorder than a real glass has, and the composition may really crystallise or unmix.", "cell": "Number 2 of 4. One cell's values scatter about the glass's.", "atoms_in_the_cell": {"B": 16, "Fe": 68, "Nb": 16}, "structure": {"method": "A learned potential's quench, relaxed in r²SCAN by VASP.", "cubic_cell_side_angstrom": 10.572, "positions_angstrom": {"B": [[4.42, 10.38, 10.18], [2.35, 1.43, 2.11], [5.06, 6.28, 0.45], [8.33, 10.04, 6.82], [0.7, 6.6, 9.27], [8.96, 9.52, 10.31], [1.13, 3.2, 9.48], [6.69, 9.65, 7.73], [4.17, 3.65, 9.24], [6.72, 4.46, 9.33], [3.96, 7.99, 5.42], [9.13, 7.01, 7.42], [2.37, 5.35, 6.07], [2.58, 4.84, 4.36], [9.46, 5.23, 6.93], [1.59, 9.68, 9.81]], "Fe": [[3.1, 10.31, 8.55], [1.34, 5.69, 2.51], [8.67, 4.05, 5.45], [7.87, 8.36, 8.64], [0.06, 0.04, 0.25], [2.9, 2.3, 8.37], [6.35, 3.38, 5.75], [2.61, 0.77, 0.17], [7.87, 8.15, 0.83], [0.9, 1.01, 8.85], [5.77, 2.99, 8.17], [9.11, 6.51, 5.38], [6.94, 10.22, 2.52], [4.16, 4.15, 6.98], [5.28, 8.1, 1.35], [3.46, 6.83, 7.15], [1.91, 3.32, 3.1], [0.97, 2.34, 0.81], [4.99, 7.52, 3.67], [0.68, 6.55, 6.96], [2.3, 7.82, 8.89], [6.39, 1.98, 1.67], [0.56, 5.04, 0.31], [5.47, 4.18, 0.44], [4.72, 5.59, 9.05], [4.41, 9.7, 6.63], [2.98, 6.42, 0.24], [7.13, 2.41, 9.99], [10.18, 3.7, 2.27], [4.11, 2.61, 2.11], [2.25, 3.24, 5.8], [2.87, 3.83, 0.29], [10.29, 0.33, 6.62], [8.22, 3.56, 8.04], [8.35, 2.55, 3.55], [9.75, 2.75, 9.93], [2.76, 1.23, 4.12], [9.43, 6.49, 1.62], [5.37, 0.6, 8.41], [1.64, 9.98, 2.25], [4.22, 3.37, 4.41], [7.59, 8.31, 6.02], [6.73, 5.8, 4.67], [3.03, 9.4, 4.23], [3.16, 8.94, 0.31], [0.68, 10.25, 4.48], [8.77, 5.24, 3.39], [2.46, 6.86, 4.56], [2.84, 7.83, 2.35], [9.89, 8.61, 6.01], [5.67, 9.61, 4.55], [6.86, 6.39, 10.13], [5.58, 7.6, 6.61], [4.49, 5.69, 5.27], [6.64, 6.05, 2.0], [4.68, 1.88, 10.37], [6.51, 0.51, 6.3], [9.18, 6.74, 9.74], [2.01, 0.9, 6.45], [5.83, 1.51, 4.04], [4.33, 1.66, 6.29], [0.24, 1.22, 2.78], [0.44, 4.94, 4.94], [9.56, 9.45, 2.11], [10.14, 4.88, 8.77], [8.38, 1.86, 6.22], [6.34, 3.9, 3.13], [0.11, 2.21, 4.84]], "Nb": [[0.32, 7.84, 3.74], [10.4, 8.89, 8.51], [8.62, 0.0, 4.45], [2.2, 4.95, 8.48], [7.1, 5.75, 7.4], [8.75, 1.24, 1.22], [8.23, 4.36, 0.66], [4.37, 10.5, 2.1], [0.13, 2.96, 7.25], [6.66, 10.29, 10.51], [8.59, 0.73, 8.71], [7.73, 7.93, 3.44], [0.66, 7.94, 0.65], [1.86, 8.89, 6.4], [5.09, 8.25, 9.13], [4.02, 5.38, 2.51]]}}, "density": {"method": "The volume that VASP's r²SCAN gave after the learned potential's quench.", "known_error": "Against 31 measured amorphous metals it was 3% high on average, and its root-mean-square error in a change was 9%.", "g_per_cm3": 7.67}}